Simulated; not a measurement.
{"series": "The Ge–Rh system: Hall coefficients", "what_changes": "the structure, and the share of Rh where the formulas differ", "about": "These values are gathered from the members' own records, and the series may have further members that aren't given here. A pair of members is compared in the methods that have both. The methods disagree on it if two put it in opposite orders, each by more than any stated margin, and it's otherwise too close to tell if one is within that margin. Signs are counted likewise. A percentage is null where the mean size is within the margin. Agreement between methods doesn't show that they're right.", "quantities": [{"quantity": "the mean weak-field Hall coefficient at 295 K, for equal mean free paths, in 1e-10 m³/C", "methods_and_checks": ["Plane-wave PAW DFT, on perfect crystals at zero pressure, some of which may really be disordered, or stable only at another pressure or temperature. The main method is r²SCAN. Every method takes the main one's 0 K lattice. The transport is semiclassical, and the scattering isn't calculated: all states are assumed to have equal paths. The mean is a third of the Hall tensor's trace, and is negative for electrons. Our Hall coefficients missed their lab check, which was fixed beforehand for equal paths. In 15 nonmagnetic compounds at room temperature, two of them silicides and none an aluminide, the main method's differed from the measured ones by a median 59%, with one sign wrong, and 5 of 14 elements' signs were wrong too. For equal times the compounds' differed by 57%, with no sign wrong. With the phonons' own scattering they differed by 39%, with no sign wrong, in the 14 that gave a value. Most of the measurements are of films or were read off figures, and three doubtful ones were left out. Other studies of three of our worst misses, which we looked for only afterwards, differ from those used by up to tenfold and lie nearer to ours, so these figures may overstate our errors up to twofold."], "members": [{"member": "RhGe4 (P3_121)", "note": "In r²SCAN its ρλ differs 2.2-fold between directions, so a polycrystal's Hall coefficient can lie far from this mean.", "r²SCAN": 12.3, "PBEsol": 11.6, "LAK": 12.6, "HSE06": 12.8, "r²SCAN with spin–orbit coupling": 12.1}, {"member": "RhGe (P2_13)", "note": "The mean Hall coefficient's sign depends on the scattering: r²SCAN's for equal paths is the opposite of that for the phonons' own scattering in r²SCAN, and so may be wrong.", "r²SCAN": 20.4, "PBEsol": 18.4, "LAK": 24.2, "HSE06": 26.6, "r²SCAN with spin–orbit coupling": 21.0}, {"member": "RhGe (Pnma)", "note": "For a field along at least one axis, the Hall coefficient's sign depends on the scattering. In r²SCAN its ρλ differs 4.2-fold between directions, so a polycrystal's Hall coefficient can lie far from this mean.", "r²SCAN": 2.38, "PBEsol": 2.45, "LAK": 2.6, "HSE06": 2.56, "r²SCAN with spin–orbit coupling": 2.33}, {"member": "Rh5Ge3 (Pbam)", "note": "In HSE06 the program warned of a possible lower state, with a gap or unpaired spins, though true metals can get that warning too. None was searched for. For a field along at least one axis, the Hall coefficient's sign depends on the scattering. In r²SCAN its bands' parts of the mean Hall coefficient for equal paths nearly cancel, so unequal scattering could change even its sign.", "r²SCAN": 1.08, "PBEsol": 1.12, "LAK": 0.871, "HSE06": 0.729, "r²SCAN with spin–orbit coupling": 1.43}, {"member": "Rh2Ge (Pnma)", "note": "In HSE06 the program warned of a possible lower state, with a gap or unpaired spins, though true metals can get that warning too. None was searched for. In r²SCAN its bands' parts of the mean Hall coefficient for equal paths nearly cancel, so unequal scattering could change even its sign.", "r²SCAN": -1.31, "PBEsol": -1.19, "LAK": -1.37, "HSE06": -0.361, "r²SCAN with spin–orbit coupling": -1.22}], "agreement": {"margin": 0.05, "all methods": {"on_each_member's_sign": {"agree": 5, "disagree": 0}, "on_each_pair's_order": {"agree": 10, "disagree": 0}}, "PBEsol against r²SCAN": {"on_each_member's_sign": {"agree": 5, "disagree": 0}, "on_each_pair's_order": {"agree": 10, "disagree": 0}, "mean_difference": -0.494, "mean_absolute_difference_as_percent_of_the_mean_size": 7.8, "mean_absolute_difference_in_changes_between_members_as_percent_of_their_mean_size": 9.2}, "LAK against r²SCAN": {"on_each_member's_sign": {"agree": 5, "disagree": 0}, "on_each_pair's_order": {"agree": 10, "disagree": 0}, "mean_difference": 0.81, "mean_absolute_difference_as_percent_of_the_mean_size": 12.2, "mean_absolute_difference_in_changes_between_members_as_percent_of_their_mean_size": 15.3}, "HSE06 against r²SCAN": {"on_each_member's_sign": {"agree": 5, "disagree": 0}, "on_each_pair's_order": {"agree": 10, "disagree": 0}, "mean_difference": 1.5, "mean_absolute_difference_as_percent_of_the_mean_size": 21.8, "mean_absolute_difference_in_changes_between_members_as_percent_of_their_mean_size": 25.4}, "r²SCAN with spin–orbit coupling against r²SCAN": {"on_each_member's_sign": {"agree": 5, "disagree": 0}, "on_each_pair's_order": {"agree": 10, "disagree": 0}, "mean_difference": 0.158, "mean_absolute_difference_as_percent_of_the_mean_size": 3.4, "mean_absolute_difference_in_changes_between_members_as_percent_of_their_mean_size": 3.7}}}, {"quantity": "the mean weak-field Hall coefficient at 295 K, for equal relaxation times, in 1e-10 m³/C", "methods_and_checks": ["Plane-wave PAW DFT, on perfect crystals at zero pressure, some of which may really be disordered, or stable only at another pressure or temperature. The main method is r²SCAN. Every method takes the main one's 0 K lattice. The transport is semiclassical, and the scattering isn't calculated: all states are assumed to have equal times. The mean is a third of the Hall tensor's trace, and is negative for electrons. Our Hall coefficients missed their lab check, which was fixed beforehand for equal paths. In 15 nonmagnetic compounds at room temperature, two of them silicides and none an aluminide, the main method's differed from the measured ones by a median 59%, with one sign wrong, and 5 of 14 elements' signs were wrong too. For equal times the compounds' differed by 57%, with no sign wrong. With the phonons' own scattering they differed by 39%, with no sign wrong, in the 14 that gave a value. Most of the measurements are of films or were read off figures, and three doubtful ones were left out. Other studies of three of our worst misses, which we looked for only afterwards, differ from those used by up to tenfold and lie nearer to ours, so these figures may overstate our errors up to twofold."], "members": [{"member": "RhGe4 (P3_121)", "note": "In r²SCAN its ρλ differs 2.2-fold between directions, so a polycrystal's Hall coefficient can lie far from this mean.", "r²SCAN": 15.5, "PBEsol": 15.1, "LAK": 14.6, "HSE06": 15.4, "r²SCAN with spin–orbit coupling": 15.4}, {"member": "RhGe (P2_13)", "note": "The mean Hall coefficient's sign depends on the scattering: r²SCAN's for equal paths is the opposite of that for the phonons' own scattering in r²SCAN, and so may be wrong.", "r²SCAN": 13.8, "PBEsol": 15.2, "LAK": 11.7, "HSE06": 9.57, "r²SCAN with spin–orbit coupling": 14.0}, {"member": "RhGe (Pnma)", "note": "For a field along at least one axis, the Hall coefficient's sign depends on the scattering. In r²SCAN its ρλ differs 4.2-fold between directions, so a polycrystal's Hall coefficient can lie far from this mean.", "r²SCAN": 1.73, "PBEsol": 1.92, "LAK": 1.79, "HSE06": 1.68, "r²SCAN with spin–orbit coupling": 1.66}, {"member": "Rh5Ge3 (Pbam)", "note": "In HSE06 the program warned of a possible lower state, with a gap or unpaired spins, though true metals can get that warning too. None was searched for. For a field along at least one axis, the Hall coefficient's sign depends on the scattering. In r²SCAN its bands' parts of the mean Hall coefficient for equal paths nearly cancel, so unequal scattering could change even its sign.", "r²SCAN": 0.56, "PBEsol": 0.5, "LAK": 0.427, "HSE06": 1.28, "r²SCAN with spin–orbit coupling": 0.721}, {"member": "Rh2Ge (Pnma)", "note": "In HSE06 the program warned of a possible lower state, with a gap or unpaired spins, though true metals can get that warning too. None was searched for. In r²SCAN its bands' parts of the mean Hall coefficient for equal paths nearly cancel, so unequal scattering could change even its sign.", "r²SCAN": -1.03, "PBEsol": -0.768, "LAK": -1.33, "HSE06": -0.8, "r²SCAN with spin–orbit coupling": -1.34}], "agreement": {"margin": 0.05, "all methods": {"on_each_member's_sign": {"agree": 5, "disagree": 0}, "on_each_pair's_order": {"agree": 9, "disagree": 1}}, "PBEsol against r²SCAN": {"on_each_member's_sign": {"agree": 5, "disagree": 0}, "on_each_pair's_order": {"agree": 9, "disagree": 1}, "mean_difference": 0.278, "mean_absolute_difference_as_percent_of_the_mean_size": 7.1, "mean_absolute_difference_in_changes_between_members_as_percent_of_their_mean_size": 8.5}, "LAK against r²SCAN": {"on_each_member's_sign": {"agree": 5, "disagree": 0}, "on_each_pair's_order": {"agree": 10, "disagree": 0}, "mean_difference": -0.675, "mean_absolute_difference_as_percent_of_the_mean_size": 10.7, "mean_absolute_difference_in_changes_between_members_as_percent_of_their_mean_size": 11.0}, "HSE06 against r²SCAN": {"on_each_member's_sign": {"agree": 5, "disagree": 0}, "on_each_pair's_order": {"agree": 10, "disagree": 0}, "mean_difference": -0.686, "mean_absolute_difference_as_percent_of_the_mean_size": 16.3, "mean_absolute_difference_in_changes_between_members_as_percent_of_their_mean_size": 22.1}, "r²SCAN with spin–orbit coupling against r²SCAN": {"on_each_member's_sign": {"agree": 5, "disagree": 0}, "on_each_pair's_order": {"agree": 10, "disagree": 0}, "mean_difference": -0.0238, "mean_absolute_difference_as_percent_of_the_mean_size": 2.6, "mean_absolute_difference_in_changes_between_members_as_percent_of_their_mean_size": 2.8}}}, {"quantity": "the transverse magnetoresistance at 295 K, in 10 T and for a path of 10 nm, in %", "methods_and_checks": ["Plane-wave PAW DFT, on perfect crystals at zero pressure, some of which may really be disordered, or stable only at another pressure or temperature. The main method is r²SCAN. Every method takes the main one's 0 K lattice. The transport is semiclassical, and the scattering isn't calculated: all states are assumed to have equal paths. It's a mean over three axes at right angles, and has no lab check."], "members": [{"member": "RhGe4 (P3_121)", "r²SCAN": 2.0, "PBEsol": 2.1, "LAK": 2.1, "HSE06": 2.2, "r²SCAN with spin–orbit coupling": 2.0}, {"member": "RhGe (P2_13)", "r²SCAN": 1.6, "PBEsol": 1.6, "LAK": 1.8, "HSE06": 1.9, "r²SCAN with spin–orbit coupling": 2.7}, {"member": "RhGe (Pnma)", "r²SCAN": 1.2, "PBEsol": 1.2, "LAK": 1.2, "HSE06": 1.4, "r²SCAN with spin–orbit coupling": 1.8}, {"member": "Rh5Ge3 (Pbam)", "note": "In HSE06 the program warned of a possible lower state, with a gap or unpaired spins, though true metals can get that warning too. None was searched for.", "r²SCAN": 2.8, "PBEsol": 2.7, "LAK": 2.7, "HSE06": 2.7, "r²SCAN with spin–orbit coupling": 2.2}, {"member": "Rh2Ge (Pnma)", "note": "In HSE06 the program warned of a possible lower state, with a gap or unpaired spins, though true metals can get that warning too. None was searched for.", "r²SCAN": 2.7, "PBEsol": 2.8, "LAK": 2.8, "HSE06": 2.7, "r²SCAN with spin–orbit coupling": 2.8}], "agreement": {"margin": 0.01, "all methods": {"on_each_member's_sign": {"agree": 5, "disagree": 0}, "on_each_pair's_order": {"agree": 7, "disagree": 3}}, "PBEsol against r²SCAN": {"on_each_member's_sign": {"agree": 5, "disagree": 0}, "on_each_pair's_order": {"agree": 9, "disagree": 1}, "mean_difference": 0.02, "mean_absolute_difference_as_percent_of_the_mean_size": 2.9, "mean_absolute_difference_in_changes_between_members_as_percent_of_their_mean_size": 11.6}, "LAK against r²SCAN": {"on_each_member's_sign": {"agree": 5, "disagree": 0}, "on_each_pair's_order": {"agree": 9, "disagree": 1}, "mean_difference": 0.06, "mean_absolute_difference_as_percent_of_the_mean_size": 4.9, "mean_absolute_difference_in_changes_between_members_as_percent_of_their_mean_size": 16.3}, "HSE06 against r²SCAN": {"on_each_member's_sign": {"agree": 5, "disagree": 0}, "on_each_pair's_order": {"agree": 9, "disagree": 0, "too_close_to_tell": 1}, "mean_difference": 0.12, "mean_absolute_difference_as_percent_of_the_mean_size": 7.8, "mean_absolute_difference_in_changes_between_members_as_percent_of_their_mean_size": 23.3}, "r²SCAN with spin–orbit coupling against r²SCAN": {"on_each_member's_sign": {"agree": 5, "disagree": 0}, "on_each_pair's_order": {"agree": 7, "disagree": 3}, "mean_difference": 0.24, "mean_absolute_difference_as_percent_of_the_mean_size": 23.3, "mean_absolute_difference_in_changes_between_members_as_percent_of_their_mean_size": 93.0}}}, {"quantity": "the mean weak-field Hall coefficient at 295 K, for the phonons' own scattering, in 1e-10 m³/C", "methods_and_checks": ["Plane-wave PAW DFT, on perfect crystals at zero pressure, some of which may really be disordered, or stable only at another pressure or temperature. The main method is r²SCAN. The linearised Boltzmann equation was solved at 295 K, at each functional's own 0 K lattice and without spin–orbit coupling, with harmonic phonons and their couplings from density-functional perturbation theory. It leaves out thermal expansion, anharmonicity, defects and all other scattering. The mean is a third of the Hall tensor's trace, and is negative for electrons. Our Hall coefficients missed their lab check, which was fixed beforehand for equal paths. In 15 nonmagnetic compounds at room temperature, two of them silicides and none an aluminide, the main method's differed from the measured ones by a median 59%, with one sign wrong, and 5 of 14 elements' signs were wrong too. For equal times the compounds' differed by 57%, with no sign wrong. With the phonons' own scattering they differed by 39%, with no sign wrong, in the 14 that gave a value. Most of the measurements are of films or were read off figures, and three doubtful ones were left out. Other studies of three of our worst misses, which we looked for only afterwards, differ from those used by up to tenfold and lie nearer to ours, so these figures may overstate our errors up to twofold."], "members": [{"member": "RhGe (P2_13)", "r²SCAN": -9.72}, {"member": "RhGe (Pnma)", "note": "In r²SCAN its ρλ differs 4.2-fold between directions, so a polycrystal's Hall coefficient can lie far from this mean.", "r²SCAN": 3.85}]}]}